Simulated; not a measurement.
{"formula": "Y5PdS4", "space_group": "C2/m", "property": "plasma frequency and Fermi velocity", "method": {"name": "r²SCAN", "program": "The DFT code and BoltzTraP2 26.3.1", "known_error": "In our tests on 28 metals, its plasma frequencies missed the measured ones by 13% in the median and were mostly too high, most of all in the magnets Fe and FeSn, at 1.7 and 2.6 times the measured."}, "notes": ["BoltzTraP2 interpolated the bands from 1909 irreducible k-points. The sums over the Fermi surface are at 300 K, without spin–orbit coupling. The plasma frequency is Drude's, unscreened. All electrons are taken to have one mean free path λ, which isn't calculated. Correlations that make electrons heavier are left out."], "values": {"plasma_frequency_eV": 2.78, "rms_fermi_velocity_1e5_m_per_s": 3.84, "resistivity_times_mean_free_path_1e-16_ohm_m2": 27.1, "lowest_plasma_frequency_eV": 1.93, "highest_plasma_frequency_eV": 3.18, "resistivity_times_mean_free_path_along_best_axis_1e-16_ohm_m2": 20.9, "resistivity_times_mean_free_path_along_worst_axis_1e-16_ohm_m2": 45.8}, "structure": {"cell": {"a": 13.236, "b": 3.896, "c": 9.766, "beta": 119.84}, "sites": [["Y", "2a", 0, 0, 0], ["Y", "4i", 0.201, 0, 0.8031], ["Y", "4i", 0.4004, 0, 0.6008], ["Pd", "2c", 0, 0, 0.5], ["S", "4i", 0.199, 0, 0.2968], ["S", "4i", 0.3989, 0, 0.0948]], "relaxed_in": "r²SCAN", "starting_structure": "a calculated one from the Alexandria database"}, "ground_state": {"method": "r²SCAN", "program": "dft", "energy_above_hull_meV_per_atom": 22, "magnetic_order": "none"}, "notes_on_the_results": {"notes": ["The plasma frequency is 3.18 eV along b, 3.07 at 3° from [10−1] and 1.93 at 17° from [101], with a root mean square of 2.78. On their own k-mesh, these sums have 0.44 states per eV and atom at the Fermi level.", "The resistivity times λ is 20.9 × 10⁻¹⁶ Ω m² along b, 24.5 at 5° from [10−1] and 45.8 at 15° from [101], with a harmonic mean of 27.1."]}, "run_times": {"this_property": ["r²SCAN single point with band energies, 7 runs (10 atoms, 216 k-points): from 11 s (bands at 111 k-points) to 37 s (bands at 1,909 k-points) on 16 vCPUs, summing to 2.3 min.", "BoltzTraP2, band interpolation and Boltzmann transport, 4 runs (10 atoms, 5 bands): from 3 s (111 irreducible k-points) to 14 s (1,909 irreducible k-points) on 4 vCPUs (AMD EPYC), summing to 26 s.", "Together these used 38 vCPU-minutes."]}}